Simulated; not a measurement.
{"formula": "CaV2(HPO4)(PO4)2", "space_group": "P2_1/c", "property": "altermagnetism and spin splitting", "method": {"name": "r²SCAN+U (U = 1 eV on V)", "program": "dft", "known_error": "Its classing of a given order agreed with a second analysis for all 137 antiferromagnets in our tests, so it is as sure as the calculated order and structure."}, "notes": ["The remaining notes are on the crystal's structure and ground state.", "In our tests on oxides, the gap in r²SCAN with a U missed measured ones by 0.5 eV on average, and was about as often too wide as too narrow.", "r²SCAN+U can choose the wrong magnetic order, or give one to a crystal that really has none."], "caution": "Some of these results are doubtful; see the notes after them.", "values": {"is_altermagnet": false, "largest_spin_moment_within_a_sphere_μB": 1.56, "best_other_order_less_best_altermagnet_meV_per_magnetic_atom": -0.5}, "structure": {"cell": {"a": 6.353, "b": 20.133, "c": 8.951, "beta": 133.67}, "sites": [["Ca", "4e", 0.2095, 0.0785, 0.064], ["V", "4e", 0.336, 0.0973, 0.7366], ["V", "4e", 0.345, 0.7093, 0.4079], ["H", "4e", 0.3292, 0.0672, 0.4166], ["P", "4e", 0.1435, 0.2488, 0.0848], ["P", "4e", 0.1637, 0.5496, 0.2832], ["P", "4e", 0.2931, 0.6231, 0.88], ["O", "4e", 0.0149, 0.1052, 0.7235], ["O", "4e", 0.0083, 0.7029, 0.3775], ["O", "4e", 0.0497, 0.5208, 0.3727], ["O", "4e", 0.0766, 0.7102, 0.1097], ["O", "4e", 0.0928, 0.0788, 0.4293], ["O", "4e", 0.3189, 0.6022, 0.727], ["O", "4e", 0.3225, 0.2017, 0.0726], ["O", "4e", 0.3397, 0.5001, 0.2743], ["O", "4e", 0.3536, 0.1995, 0.7657], ["O", "4e", 0.3783, 0.6934, 0.949], ["O", "4e", 0.3922, 0.6055, 0.4333], ["O", "4e", 0.5054, 0.5757, 0.0737]], "relaxed_in": "r²SCAN+U (U = 1 eV on V)", "starting_structure": "a calculated one from the Materials Project"}, "ground_state": {"method": "r²SCAN+U", "program": "dft", "energy_above_hull_meV_per_atom": 2, "magnetic_order": "antiferromagnetic"}, "notes_on_the_results": {"notes": ["In the calculated order, spins are opposed in all of the V1–V2 pairs at 3.23 Å. An element's sites are numbered as they come in the structure. The real crystal's pattern can be another.", "It isn't an altermagnet, since an inversion takes one spin's atoms to the other's, which makes the two spins' bands the same at every k-point. Of the orders that were searched, the best altermagnet lies within 0.5 meV per V of it, which is too close to rank. That compares the best order of each sort on the structure and k-points of the search's rougher runs, and so leaves out what each gains by relaxing."]}}